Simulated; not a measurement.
{"formula": "AgAlS2", "space_group": "P3m1", "property": "barrier to an ion's migration", "of": {"ion": "Ag", "charge": 1, "mechanism": "vacancy", "path": "the easiest"}, "method": {"name": "a search for hops in the learned potential PET-MAD, which gave no path to be calculated in r²SCAN", "program": "UPET 0.3.1 and ASE 3.30", "known_error": "For vacancies of singly charged cations in eleven crystals in our tests, plain r²SCAN missed measured barriers by 0.1 eV on average, and at worst by 0.3 eV."}, "notes": ["Within one search, any second potential only recalculates the energies, with no atom moved, and its figures aren't given here.", "The remaining notes are on the crystal's structure and ground state.", "The measured crystal that matches it was made under high pressure, and may be only metastable at normal pressure.", "A real form can lie above another if it is made at high pressure or temperature. DFT can also misrank two forms, as r²SCAN puts rutile above anatase, and hcp Co above bcc.", "r²SCAN puts Cu's and Ag's filled d levels too high, so such a compound's gap is typically 0.6 to 1.1 eV too narrow, and can close."], "structure": {"cell": {"a": 3.517, "c": 6.852}, "sites": [["Ag", "1a", 0, 0, 0], ["Al", "1b", "1/3", "2/3", 0.4652], ["S", "1a", 0, 0, 0.6462], ["S", "1c", "2/3", "1/3", 0.2614]], "relaxed_in": "r²SCAN", "starting_structure": "a measured one from the Crystallography Open Database"}, "values": {"barrier_eV": null}, "ground_state": {"method": "r²SCAN", "program": "dft", "energy_above_hull_meV_per_atom": 74, "magnetic_order": "none"}, "notes_on_the_results": {"notes": ["No barrier is given, since the perfect crystal is unstable in the learned potential PET-MAD: relaxed from small random shifts, its atoms end up to 1.1 Å from their sites, and its energy falls by 3 meV per atom, which is too far for the search to follow hops between those sites. That rests on structures that the potential relaxed and DFT didn't.", "The remaining notes are on the crystal's structure and ground state.", "The crystal lies 74 meV per atom above another structure of this formula, a measured one (COD 1509153) in space group I-42d."]}, "run_times": {"this_property": ["The learned potential PET-MAD, relaxations and nudged elastic bands for a vacancy's hops, unfinished (47 atoms): 43 s on 16 vCPUs (AMD EPYC)."]}}